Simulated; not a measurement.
{"material": "amorphous Si₀.₈Ti₀.₂O₁.₇₁N₀.₁₉ on 4H-SiC", "family": "amorphous insulators on GaN and silicon carbide", "design": {"channel": "4H-SiC", "host": "Si", "guest": "Ti", "share": 0.2, "nitrogen": 0.1}, "what": "one cell of amorphous Si₀.₈Ti₀.₂O₁.₇₁N₀.₁₉", "formula": "Ti8N8O68Si32", "method": "Quenched from the melt with the learned potential PET-MAD, which also gave the vibrations, and relaxed with its cell in r²SCAN (our DFT code). The gap with vibrations is from one snapshot, so its difference from the gap at rest is noisy. A gap is at Γ. It passes over one filled level for every 20 anions, and up to as many empty ones that are spread over fewer than ten atoms. The optical permittivity is from r²SCAN in VASP.", "check_against_measurements": {"summary": "Barriers for holes were compared with 18 photoemission values from three groups, mostly of simple oxides on GaN. A change of insulator within one group's values was 0.63 eV off, against 1.03 eV for predicting no change, but among the metal oxides alone it was hardly better than predicting no change. Barriers for electrons failed the same check (1.6 eV off, no better than no change), and oxynitrides, the interface's own dipole and the other properties are unchecked.", "properties": {"barrier for holes": {"bar": "missed, with an error in a change of 0.63 eV, where 0.5 was allowed and predicting no change gives 1.03", "least_change_taken_as_resolved": "0.65 eV"}}, "failed": {"barrier for electrons": "an error in a change of 1.63 eV, against a bar of 0.50 and 1.60 for predicting no change"}}, "known_limit": "Against 12 measured cases on GaN and SiC, ten of this method's conduction edges were within about 0.8 eV, as often high as low. MgO's was about 3 eV too low, and that of an oxide of Al and Ti 1.5 eV too high. So a change in the barrier for electrons between insulators was no better than predicting none.", "caveats": ["By our own rule, a cell is partly crystallised if its cations' strongest Bragg peak is over half a perfect crystal's. Glassy ones have 0.15 to 0.4 of it, and some lie between.", "The hybrid's gaps of these glasses can miss those of real films by about 2 eV either way. Silica's is 9.9 eV against a measured 8.9 (Afanas'ev and Stesmans, 2000), and MgO's barriers on GaN are 2.3 eV for holes and 0.1 for electrons, against a measured 1.2 and 2.8 (Supardan and colleagues, 2019)."], "quench_ps": 13.8, "partly_crystallised": false, "density_g_cm3": 2.5, "optical_permittivity_zz": 2.747, "gap_ev": {"r2scan": 4.045, "hse06": 5.277, "dielectric_dependent_pbe0": 7.205, "dielectric_dependent_pbe0_with_vibrations": 6.942}, "cations": {"Si": {"anions_around": 4.0, "median_bond_angstrom": 1.631}, "Ti": {"anions_around": 4.625, "median_bond_angstrom": 1.841}}, "largest_force_left_ev_angstrom": 0.047, "structure_from_learned_potential": {"lattice_angstrom": [[11.817, 0.0, 0.0], [0.0, 11.817, 0.0], [0.0, 0.0, 11.817]], "sites_fractional": [["O", 0.3969, 0.2025, 0.1432], ["N", 0.1729, 0.2616, 0.1976], ["O", 0.2712, 0.3849, 0.4893], ["O", 0.3311, 0.8096, 0.5684], ["Si", 0.0529, 0.597, 0.65], ["O", 0.7447, 0.2698, 0.2824], ["O", 0.4062, 0.1207, 0.7193], ["Si", 0.955, 0.1027, 0.2472], ["Ti", 0.0603, 0.5564, 0.1278], ["Si", 0.4789, 0.7239, 0.0788], ["O", 0.0498, 0.9871, 0.9126], ["Si", 0.6898, 0.2834, 0.7653], ["Si", 0.4322, 0.8952, 0.5256], ["O", 0.2324, 0.0948, 0.8558], ["Si", 0.9646, 0.4264, 0.4613], ["O", 0.9118, 0.8984, 0.5007], ["Si", 0.7574, 0.5826, 0.4746], ["Ti", 0.7605, 0.2417, 0.1434], ["Si", 0.0651, 0.2732, 0.1086], ["Si", 0.2426, 0.0447, 0.4289], ["O", 0.9332, 0.6419, 0.706], ["O", 0.1478, 0.983, 0.5078], ["O", 0.0566, 0.0226, 0.2128], ["O", 0.4259, 0.5963, 0.0749], ["Si", 0.5971, 0.4338, 0.5777], ["Si", 0.9729, 0.6139, 0.8366], ["O", 0.7924, 0.3761, 0.0664], ["N", 0.6426, 0.147, 0.8007], ["O", 0.7464, 0.8335, 0.3498], ["O", 0.6869, 0.9271, 0.8742], ["O", 0.0486, 0.8893, 0.7177], ["Si", 0.2202, 0.4833, 0.7911], ["O", 0.5303, 0.1983, 0.3252], ["O", 0.2087, 0.1762, 0.4187], ["O", 0.9617, 0.7677, 0.3337], ["N", 0.4835, 0.8465, 0.3931], ["Ti", 0.1997, 0.3215, 0.3672], ["Si", 0.3668, 0.1183, 0.8485], ["N", 0.3334, 0.5001, 0.8853], ["O", 0.2084, 0.3472, 0.8326], ["O", 0.3726, 0.8087, 0.0685], ["O", 0.9678, 0.1381, 0.3753], ["O", 0.8291, 0.6959, 0.503], ["O", 0.4169, 0.011, 0.919], ["O", 0.7716, 0.144, 0.4693], ["Si", 0.0913, 0.7388, 0.3025], ["O", 0.686, 0.9014, 0.0927], ["O", 0.7114, 0.3769, 0.8655], ["O", 0.3113, 0.6058, 0.4824], ["O", 0.8168, 0.2649, 0.7075], ["N", 0.2661, 0.9768, 0.2986], ["O", 0.5544, 0.7315, 0.191], ["Ti", 0.3086, 0.9104, 0.9731], ["Si", 0.0745, 0.8645, 0.85], ["O", 0.8317, 0.0452, 0.2136], ["O", 0.6548, 0.6254, 0.3902], ["Ti", 0.6089, 0.7607, 0.3315], ["N", 0.0978, 0.5545, 0.7865], ["O", 0.6927, 0.5332, 0.5863], ["O", 0.3961, 0.2432, 0.9037], ["O", 0.035, 0.4078, 0.089], ["Si", 0.801, 0.9758, 0.0989], ["Si", 0.8608, 0.8007, 0.4208], ["O", 0.2749, 0.4995, 0.6697], ["Si", 0.3062, 0.2994, 0.1731], ["O", 0.2227, 0.9822, 0.0737], ["O", 0.209, 0.84, 0.8766], ["O", 0.1799, 0.7634, 0.4026], ["N", 0.9933, 0.7486, 0.9002], ["O", 0.9225, 0.3081, 0.5142], ["O", 0.6168, 0.179, 0.1212], ["O", 0.9469, 0.2143, 0.1622], ["O", 0.0931, 0.1967, 0.9977], ["O", 0.0961, 0.6053, 0.2666], ["Si", 0.8287, 0.3985, 0.9352], ["Si", 0.3211, 0.3545, 0.9118], ["Si", 0.9084, 0.2025, 0.7904], ["Si", 0.6733, 0.8301, 0.9732], ["O", 0.0292, 0.501, 0.5579], ["O", 0.1308, 0.8172, 0.1964], ["Si", 0.1711, 0.9494, 0.1963], ["Ti", 0.0187, 0.965, 0.5865], ["O", 0.1385, 0.6922, 0.6021], ["Si", 0.5097, 0.1484, 0.2006], ["O", 0.7765, 0.7398, 0.9713], ["Si", 0.3353, 0.4877, 0.5476], ["O", 0.0584, 0.3935, 0.3675], ["O", 0.4845, 0.0135, 0.2252], ["O", 0.9478, 0.6578, 0.0971], ["Si", 0.7325, 0.0588, 0.873], ["Ti", 0.5454, 0.0789, 0.6694], ["O", 0.558, 0.7583, 0.9702], ["Si", 0.2425, 0.7187, 0.5154], ["O", 0.0419, 0.1741, 0.7818], ["N", 0.3804, 0.0177, 0.4658], ["O", 0.8543, 0.0769, 0.8127], ["O", 0.9032, 0.8872, 0.0712], ["O", 0.7779, 0.0799, 0.0078], ["O", 0.9076, 0.2908, 0.8991], ["O", 0.4698, 0.4785, 0.5663], ["Si", 0.3174, 0.5356, 0.0227], ["O", 0.317, 0.3876, 0.0546], ["O", 0.6339, 0.3674, 0.4647], ["O", 0.3306, 0.3746, 0.2824], ["Si", 0.9006, 0.1763, 0.4899], ["Si", 0.41, 0.9611, 0.3297], ["Si", 0.9061, 0.7605, 0.0151], ["O", 0.5224, 0.9271, 0.6244], ["O", 0.5723, 0.1572, 0.5503], ["O", 0.8514, 0.4957, 0.4214], ["Ti", 0.6465, 0.2241, 0.4216], ["O", 0.9555, 0.1043, 0.5931], ["O", 0.6015, 0.348, 0.6845], ["O", 0.1959, 0.5849, 0.0562], ["O", 0.8923, 0.5212, 0.9042], ["Si", 0.102, 0.1135, 0.89]]}, "structure_after_r2scan": {"lattice_angstrom": [[11.698, -0.103, -0.115], [-0.103, 11.502, 0.137], [-0.115, 0.137, 12.254]], "sites_fractional": [["O", 0.3988, 0.2053, 0.1477], ["N", 0.1729, 0.2645, 0.1989], ["O", 0.2858, 0.3741, 0.4904], ["O", 0.3293, 0.8077, 0.5651], ["Si", 0.0466, 0.5977, 0.6499], ["O", 0.7462, 0.274, 0.2855], ["O", 0.4028, 0.122, 0.7263], ["Si", 0.9518, 0.0994, 0.2459], ["Ti", 0.0596, 0.5592, 0.1235], ["Si", 0.4766, 0.7244, 0.0862], ["O", 0.05, 0.9884, 0.913], ["Si", 0.6914, 0.2863, 0.7632], ["Si", 0.4346, 0.8936, 0.5249], ["O", 0.2363, 0.1005, 0.8687], ["Si", 0.9669, 0.425, 0.462], ["O", 0.923, 0.8984, 0.4936], ["Si", 0.7619, 0.5809, 0.4687], ["Ti", 0.7612, 0.2453, 0.1521], ["Si", 0.066, 0.2735, 0.1092], ["Si", 0.2448, 0.0426, 0.4262], ["O", 0.9291, 0.6426, 0.7062], ["O", 0.1553, 0.9779, 0.5088], ["O", 0.0549, 0.0202, 0.216], ["O", 0.4226, 0.5931, 0.0823], ["Si", 0.599, 0.4366, 0.575], ["Si", 0.9735, 0.6141, 0.8326], ["O", 0.789, 0.3774, 0.0628], ["N", 0.6404, 0.1462, 0.7949], ["O", 0.7483, 0.8403, 0.3494], ["O", 0.6784, 0.922, 0.8726], ["O", 0.0565, 0.8926, 0.7215], ["Si", 0.2216, 0.4834, 0.7907], ["O", 0.5308, 0.1957, 0.3258], ["O", 0.2052, 0.175, 0.4118], ["O", 0.9606, 0.7689, 0.3262], ["N", 0.487, 0.8436, 0.3997], ["Ti", 0.2077, 0.3261, 0.3672], ["Si", 0.3724, 0.1227, 0.8531], ["N", 0.3318, 0.5076, 0.888], ["O", 0.2096, 0.3451, 0.8386], ["O", 0.371, 0.8121, 0.0744], ["O", 0.9576, 0.1301, 0.3707], ["O", 0.8369, 0.6958, 0.4965], ["O", 0.4223, 0.0138, 0.9249], ["O", 0.7661, 0.1339, 0.4706], ["Si", 0.0903, 0.7357, 0.2988], ["O", 0.6851, 0.8953, 0.0859], ["O", 0.7086, 0.3779, 0.8627], ["O", 0.2989, 0.5998, 0.489], ["O", 0.821, 0.2713, 0.7118], ["N", 0.2666, 0.9763, 0.3007], ["O", 0.5511, 0.7351, 0.1965], ["Ti", 0.307, 0.9177, 0.9813], ["Si", 0.0772, 0.8671, 0.8509], ["O", 0.8276, 0.0446, 0.2017], ["O", 0.6569, 0.6237, 0.3874], ["Ti", 0.6093, 0.7628, 0.3322], ["N", 0.0987, 0.5563, 0.781], ["O", 0.7019, 0.5334, 0.5802], ["O", 0.4059, 0.2506, 0.9052], ["O", 0.0328, 0.4093, 0.0836], ["Si", 0.7993, 0.9762, 0.0886], ["Si", 0.8659, 0.8035, 0.4144], ["O", 0.2773, 0.4859, 0.6729], ["Si", 0.3072, 0.3029, 0.1749], ["O", 0.2229, 0.9896, 0.0795], ["O", 0.2119, 0.8431, 0.884], ["O", 0.1764, 0.7593, 0.3999], ["N", 0.9922, 0.7488, 0.8972], ["O", 0.9184, 0.3022, 0.5068], ["O", 0.6194, 0.1744, 0.1287], ["O", 0.9465, 0.2164, 0.1645], ["O", 0.0922, 0.1979, 0.0021], ["O", 0.0938, 0.6008, 0.261], ["Si", 0.8252, 0.3963, 0.9361], ["Si", 0.3233, 0.3579, 0.9165], ["Si", 0.9075, 0.2033, 0.7965], ["Si", 0.669, 0.8241, 0.9714], ["O", 0.0233, 0.4973, 0.5634], ["O", 0.1341, 0.8149, 0.196], ["Si", 0.1727, 0.9518, 0.1975], ["Ti", 0.0273, 0.96, 0.5867], ["O", 0.1293, 0.6975, 0.5973], ["Si", 0.511, 0.1465, 0.2049], ["O", 0.7733, 0.7342, 0.9658], ["Si", 0.3362, 0.483, 0.5543], ["O", 0.0669, 0.3979, 0.3775], ["O", 0.4853, 0.0077, 0.2298], ["O", 0.9448, 0.6585, 0.093], ["Si", 0.7289, 0.0558, 0.8691], ["Ti", 0.5401, 0.0814, 0.6696], ["O", 0.552, 0.7502, 0.9773], ["Si", 0.2352, 0.718, 0.514], ["O", 0.0424, 0.18, 0.7884], ["N", 0.3843, 0.0181, 0.4621], ["O", 0.852, 0.0722, 0.811], ["O", 0.9028, 0.889, 0.0612], ["O", 0.7727, 0.0804, 0.9984], ["O", 0.9018, 0.2849, 0.9049], ["O", 0.4732, 0.4895, 0.5705], ["Si", 0.3135, 0.5403, 0.0204], ["O", 0.3138, 0.3885, 0.0535], ["O", 0.627, 0.3704, 0.464], ["O", 0.3352, 0.3806, 0.279], ["Si", 0.8987, 0.1667, 0.4847], ["Si", 0.4113, 0.9581, 0.3336], ["Si", 0.9045, 0.7598, 0.007], ["O", 0.5209, 0.9274, 0.6254], ["O", 0.5672, 0.1623, 0.5524], ["O", 0.8549, 0.4951, 0.4158], ["Ti", 0.643, 0.223, 0.4254], ["O", 0.9625, 0.1007, 0.5871], ["O", 0.6045, 0.3503, 0.6802], ["O", 0.1929, 0.5919, 0.0506], ["O", 0.8942, 0.5198, 0.9018], ["Si", 0.1036, 0.1191, 0.8955]]}, "run_times": ["r²SCAN and HSE06 on the channel's crystal in our DFT code (8 atoms): 8 s on 16 vCPUs (Intel Xeon).", "melt, quench and vibrations of the glass with PET-MAD, 6 runs (116 atoms): 2,561 to 2,648 s each on 4 vCPUs (AMD EPYC).", "r²SCAN relaxation of the glass in our DFT code, 6 runs (116 atoms): 139 to 370 s each on 16 vCPUs (Intel Xeon).", "levels of the glass in our DFT code, once with HSE06 and twice with dielectric-dependent PBE0, 6 runs (116 atoms): 276 to 743 s each on 16 vCPUs (Intel Xeon).", "melt and quench of the insulator on the channel with PET-MAD, 10 runs (281 atoms): 1,237 to 2,406 s each on 16 vCPUs (AMD EPYC).", "r²SCAN relaxation of the stack in our DFT code, 10 runs (377 atoms): 210 to 534 s each on 16 vCPUs (Intel Xeon)."]}